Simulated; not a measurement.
{"formula": "Sr2CrF6", "space_group": "P4_2/mnm", "property": "relaxed structure and formation energy", "method": {"name": "r²SCAN+U (U = 1 eV on Cr)", "program": "dft", "known_error": "On oxides and halides with a U in our tests, it missed measured formation enthalpies by 0.03 eV per atom and volumes by 1% on average. Its competing phases and elements may have used any of our builds. Put on one zero, their energies agreed within 0.13 meV per atom in nine of ten, but about one magnetic run in fifty ended in another state."}, "notes": ["A learned potential took the relaxation's first steps, and DFT finished it. No distortion of lower symmetry was looked for, except any that an order of spins or orbitals brings, so the crystal may be unstable against one.", "The hull is built from a list of measured and predicted phases of these elements, in the same method. Most of those were relaxed by a learned potential and then loosely by DFT, which in a few left the potential's cell as it was.", "The energies of the metals with a U, and of O₂, F₂ and Cl₂, each have a shift that is fitted to measured formation enthalpies.", "In our tests on fluorides of Cr and Co, the method favoured the metal's higher valence by about 0.2 eV per metal atom, which bears on the energy above the hull.", "A label such as F1 counts that element's sites, in the structure's order.", "The formation energy is relative to fcc Sr (ferromagnetic in r²SCAN, unlike the real metal; the moments lower that metal by about 8 meV per Sr atom), Cr's fitted energy and F₂'s fitted energy.", "Our list of phases has no other structure of this formula, so none was compared.", "In our tests on five chlorides and bromides, the gap in r²SCAN with a U was up to 1.5 eV too narrow. We have tested no fluoride, whose gap may be several eV too narrow.", "r²SCAN+U can choose the wrong magnetic order, or give one to a crystal that really has none."], "caution": "Some of these results are doubtful; see the notes after them.", "structure": {"cell": {"a": 5.215, "c": 11.159}, "sites": [["Sr", "4e", 0, 0, 0.3356], ["Cr", "2a", 0, 0, 0], ["F", "4f", 0.2723, 0.2723, 0], ["F", "8j", 0.3194, 0.3194, 0.344]], "relaxed_in": "r²SCAN+U (U = 1 eV on Cr)", "before_relaxation": {"source": "a calculated one from the Alexandria database", "space_group": "P4_2/mnm", "cell": {"a": 5.302, "c": 11.23}, "sites": [["Sr", "4e", 0, 0, 0.3349], ["Cr", "2a", 0, 0, 0], ["F", "4f", 0.2745, 0.2745, 0], ["F", "8j", 0.3177, 0.3177, 0.3438]]}}, "values": {"formation_energy_eV_per_atom": -3.609, "energy_above_hull_meV_per_atom": 141, "band_gap_eV": 1.73, "gap_is_direct": true, "least_direct_gap_eV": 1.73, "density_g_per_cm3": 3.73, "volume_Å3_per_atom": 16.86, "magnetic_order": "ferromagnetic", "kind_of_order_is_decided_in_this_method": false, "net_moment_μB_per_formula_unit": 4.0, "dimensions_of_bonding": 3, "is_polar": false, "nearest_neighbours_Å": {"Cr–F": 2.01, "Sr–F": 2.36}, "neighbours": {"Sr": "6 F (2 at 2.36, 2 at 2.41 and 2 at 2.49 Å) [SrF₆ octahedron, angles 67 to 104°]", "Cr": "6 F (2 at 2.01 and 4 at 2.19 Å) [CrF₆ octahedron, angles 75 to 105°]", "F1": "1 Cr at 2.01 Å and 2 Sr at 2.49 Å", "F2": "1 Cr at 2.19 Å and 2 Sr at 2.36 and 2.41 Å"}, "shortest_distances_of_other_pairs_Å": {"Sr–Sr": 3.67, "Sr–Cr": 3.75}, "lowest_mixture_of_other_formulas": [{"formula": "SrCrF4", "space_group": "I4/mcm", "share_of_atoms": 0.667, "formation_energy_eV_per_atom": -3.498, "structure_is_from": "the Materials Project"}, {"formula": "SrF2", "space_group": "Fm-3m", "share_of_atoms": 0.333, "formation_energy_eV_per_atom": -4.254, "structure_is_from": "the Materials Project"}], "energy_above_that_mixture_meV_per_atom": 141}, "notes_on_the_results": {"notes": ["The lowest orders that were compared lie within 1 meV per magnetic atom of each other, so in this method the crystal would order only below about 10 K, if at all, unless other pairs of spins couple more strongly.", "Through its 6 F, Sr shares edges with 1 Sr and 1 Cr, and corners with 4 Sr (Sr–F–Sr 121°) and 4 Cr. Through its 6 F, Cr shares edges with 2 Sr, and corners with 8 Sr.", "The magnetic order is undecided, since the lowest states are too close to rank with confidence.", "The gap depends on the order: in r²SCAN+U and on the same k-points, another state, with opposed spins and no net moment, has a gap that is 0.08 eV wider.", "Occupations of the d shells' natural orbitals, out of 1 for each spin, with U = 1 eV on Cr: Cr, majority 0.99, 0.98 × 3, 0.15 and minority 0.11, 0.07, 0.04 × 2, 0.03.", "The electrons with a U may settle in several states, and this is the lowest that a search found in this cell.", "The band gap is direct, at Γ. Both edges of the gap belong to the majority spin. The valence bands are as high at Z, to within 0.01 eV."]}, "run_times": {"relaxation_and_ground_state": ["The learned potential PET-OMat, first guess at the structure, which DFT may not use (18 atoms): 9 s on 4 vCPUs (AMD EPYC).", "r²SCAN+U single point, 12 runs (spin-polarised): from 9 s (18 atoms, 18 k-points, light settings) to 36 s (36 atoms, 16 k-points, light settings) on 4 vCPUs, summing to 3.9 min.", "r²SCAN+U single point, 2 runs (spin-polarised): 16 s (18 atoms, 128 k-points) and 27 s (36 atoms, 64 k-points) on 16 vCPUs (AMD EPYC).", "r²SCAN+U search for the lowest filling of the orbitals, 2 runs (18 atoms, 8 k-points, spin-polarised, light settings): 9 to 10 s each on 4 vCPUs (AMD EPYC).", "r²SCAN+U relaxation (18 atoms, 32 k-points, spin-polarised, 6 steps): 15 s on 16 vCPUs (AMD EPYC).", "r²SCAN+U single point with band energies, 2 runs (18 atoms, 128 k-points, spin-polarised): 12 s (bands at 12 k-points) and 19 s (bands at 43 k-points) on 16 vCPUs (AMD EPYC).", "Together these used 41 vCPU-minutes."]}}